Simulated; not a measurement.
{"formula": "Ta2Nb5Ir", "space_group": "I4/mmm", "property": "plasma frequency and Fermi velocity", "method": {"name": "r²SCAN", "program": "The DFT code and BoltzTraP2 26.3.1", "known_error": "In our tests on 28 metals, its plasma frequencies missed the measured ones by 13% in the median and were mostly too high, most of all in the magnets Fe and FeSn, at 1.7 and 2.6 times the measured."}, "notes": ["BoltzTraP2 interpolated the bands from 851 irreducible k-points. The sums over the Fermi surface are at 300 K, without spin–orbit coupling. The plasma frequency is Drude's, unscreened. All electrons are taken to have one mean free path λ, which isn't calculated. Correlations that make electrons heavier are left out."], "structure": {"cell": {"a": 4.595, "c": 13.155}, "sites": [["Ta", "4e", 0, 0, 0.2468], ["Nb", "2a", 0, 0, 0], ["Nb", "8g", 0, 0.5, 0.1228], ["Ir", "2b", 0, 0, 0.5]], "relaxed_in": "r²SCAN", "starting_structure": "a calculated one from the Alexandria database"}, "values": {"plasma_frequency_eV": 6.01, "rms_fermi_velocity_1e5_m_per_s": 6.15, "resistivity_times_mean_free_path_1e-16_ohm_m2": 8.93, "lowest_plasma_frequency_eV": 4.75, "highest_plasma_frequency_eV": 6.55, "resistivity_times_mean_free_path_along_best_axis_1e-16_ohm_m2": 7.51, "resistivity_times_mean_free_path_along_worst_axis_1e-16_ohm_m2": 14.4}, "ground_state": {"method": "r²SCAN", "program": "dft", "energy_above_hull_meV_per_atom": 21, "magnetic_order": "none"}, "notes_on_the_results": {"notes": ["The plasma frequency is 6.55 eV in the ab plane and 4.75 along c, with a root mean square of 6.01. On their own k-mesh, these sums have 0.63 states per eV and atom at the Fermi level.", "The resistivity times λ is 7.51 × 10⁻¹⁶ Ω m² in the ab plane and 14.4 along c, with a harmonic mean of 8.93."]}, "run_times": {"this_property": ["r²SCAN single point with band energies, 2 runs (8 atoms, 288 k-points): 16 s (bands at 60 k-points) and 20 s (bands at 153 k-points) on 4 vCPUs (AMD EPYC).", "r²SCAN single point with band energies, 5 runs (8 atoms, 288 k-points): from 10 s to 16 s (both of those: bands at 320 k-points) on 16 vCPUs (AMD EPYC), summing to 63 s.", "BoltzTraP2, band interpolation and Boltzmann transport, 4 runs (8 atoms, 8 bands): from 11 s (60 irreducible k-points) to 15 s (851 irreducible k-points) on 4 vCPUs (Intel Xeon), summing to 48 s.", "Together these used 22 vCPU-minutes."]}}